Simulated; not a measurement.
{"formula": "Mg4CrPd15", "space_group": "P4/mmm", "property": "magnetic ground state among collinear orders", "method": {"name": "r²SCAN", "program": "dft", "known_error": "On metals of V to Ni other than oxides and halides in our tests, it told rightly whether a magnet has a net moment or is an antiferromagnet in 82 of 96, made strong magnets' net moments 14% too large on average, and gave moments to 13 of 22 that have no magnetic order. Its competing phases and elements may have used any of our builds. Put on one zero, their energies agreed within 0.13 meV per atom in nine of ten, but about one magnetic run in fifty ended in another state."}, "notes": ["The moments are spins alone, and a site's is that within a sphere whose radius is about 0.4 of its atom's shortest bond.", "r²SCAN puts the magnetic metals Cr, Fe and Co too low in energy beside many of their compounds, so one that has been made can seem unstable, most of all where that element is among its competing phases.", "Plain r²SCAN's moments in the antiferromagnetic metals that we tested were about right where the measured ones are large, but 1 to 2 μB too high where those are about 2 μB or less. Plain r²SCAN also gives moments, small or large, to many metals that have no magnetic order."], "caution": "Some of these results are doubtful; see the notes after them.", "values": {"magnetic_order": "antiferromagnetic", "kind_of_order_is_decided_in_this_method": true, "net_moment_μB_per_formula_unit": 0.0, "site_moments_μB": {"Cr": [3.4, -3.4]}, "list_of_orders": [{"order": "the ground state's order (spins opposed in all of the Cr–Cr pairs at 3.92 Å and none at 19.67 Å)", "energy_meV_per_magnetic_atom": -141}, {"order": "spins opposed in all of the Cr–Cr pairs at 3.92 Å and all at 19.67 Å", "energy_meV_per_magnetic_atom": -141}, {"order": "spins opposed in half of the Cr–Cr pairs at 3.92 Å and all at 19.67 Å", "energy_meV_per_magnetic_atom": -53}, {"order": "spins opposed in half of the Cr–Cr pairs at 3.92 Å and none at 19.67 Å", "energy_meV_per_magnetic_atom": -51}, {"order": "parallel spins", "energy_meV_per_magnetic_atom": 0}]}, "structure": {"cell": {"a": 3.92, "c": 19.666}, "sites": [["Mg", "2g", 0, 0, 0.1991], ["Mg", "2g", 0, 0, 0.3993], ["Cr", "1a", 0, 0, 0], ["Pd", "1c", 0.5, 0.5, 0], ["Pd", "2e", 0, 0.5, 0.5], ["Pd", "2h", 0.5, 0.5, 0.1985], ["Pd", "2h", 0.5, 0.5, 0.3997], ["Pd", "4i", 0, 0.5, 0.0979], ["Pd", "4i", 0, 0.5, 0.2991]], "relaxed_in": "r²SCAN", "starting_structure": "a calculated one from the Alexandria database"}, "ground_state": {"method": "r²SCAN", "program": "dft", "energy_above_hull_meV_per_atom": 6}, "notes_on_the_results": {"notes": ["By their coarse meshes of k-points, the list's energies can be several meV off.", "Spins are opposed in all of the Cr–Cr pairs at 3.92 Å and in none at 5.54 Å. The spins form alternating (110) layers, 2.8 Å apart.", "This is the lowest state found from six collinear starts. The list's distances and energies, per Cr, are from rougher runs with fewer k-points, on the structure relaxed from parallel spins. With the full k-points, and relaxed only where that promised a gain, this state lies 141 meV per Cr below parallel spins. Relaxing this order promised next to no gain, so its structure is the one to which the parallel start relaxed. The list leaves out further states, from −11.7 up."]}}